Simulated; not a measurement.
{"formula": "CdS", "space_group": "Fm-3m", "property": "Seebeck coefficient against doping and temperature", "of": {"carriers": "electrons"}, "method": {"name": "Boltzmann equation at a constant relaxation time, on HSE06's bands with spin–orbit coupling, as our own script fitted them to its levels and r²SCAN's", "program": "The DFT code and BoltzTraP2 26.3.1", "known_error": "In our tests on 16 doped crystals with gaps under 1 eV in r²SCAN, it missed 66 measured coefficients by 20 μV/K in the median, and nine in ten by under 70."}, "notes": ["BoltzTraP2 interpolated the bands from 484 k-points that symmetry leaves distinct, and misses further points near the edges by about 1 meV.", "Each mass is that of one parabolic band with as many electrons and the same conductivity or Seebeck coefficient. Those are of the electrons alone, and count the undoped crystal's own among them.", "While one sign of carrier conducts, the coefficient depends on how the relaxation time changes with energy, and not on its length. The second set of values has scattering in proportion to the density of states, which in doped crystals missed measurements by more, nearly always falling short, and sometimes had the wrong sign.", "The highest power factor is sought among the dopings of 10¹⁷ to 10²¹ per cm³ that give the coefficient the carriers' own sign, and leave the Fermi level within 0.5 eV of the gap.", "Doping only moves the Fermi level in the static crystal's bands, which is crude at 10²¹ per cm³. Phonon drag and polarons are left out, and whether the crystal can be so doped or so heated isn't calculated.", "The remaining notes are on the crystal's structure and ground state.", "A real form can lie above another if it is made at high pressure or temperature. DFT can also misrank two forms, as r²SCAN puts rutile above anatase, and hcp Co above bcc."], "caution": "Some of these results are doubtful; see the notes after them.", "values": {"net_doping_per_cm3": [1e+18, 1e+19, 1e+20, 1e+21], "seebeck_coefficient_microvolt_per_K": {"300 K": [-405, -214, -68, null], "600 K": [-494, -299, -124, null], "900 K": [-536, -350, -166, null]}, "seebeck_coefficient_with_scattering_by_density_of_states_microvolt_per_K": {"300 K": [-357, -172, -45, null], "600 K": [-447, -253, -89, null], "900 K": [-498, -303, -125, null]}, "conductivity_over_relaxation_time_1e18_per_ohm_m_s": {"300 K": [0.12, 1.2, 12, null], "600 K": [0.12, 1.2, 12, null], "900 K": [0.12, 1.2, 11, null]}, "undoped_seebeck_coefficient_microvolt_per_K": {"900 K": -184}, "undoped_seebeck_coefficient_with_scattering_by_density_of_states_microvolt_per_K": {"900 K": -659}, "undoped_conductivity_over_relaxation_time_1e18_per_ohm_m_s": {"900 K": 0.02}, "undoped_carriers_of_each_sign_per_cm3": {"900 K": 1.2e+17}, "fermi_level_above_the_conduction_band_bottom_eV": {"300 K": [-0.06, 0.01, 0.15, null], "600 K": [-0.17, -0.04, 0.14, null], "900 K": [-0.3, -0.12, 0.11, null]}, "conductivity_mass_in_electron_masses": {"300 K": [0.23, 0.23, 0.24, null], "600 K": [0.24, 0.24, 0.24, null], "900 K": [0.24, 0.24, 0.25, null]}, "seebeck_mass_in_electron_masses": {"300 K": [0.5, 0.5, 0.5, null], "600 K": [0.5, 0.5, 0.51, null], "900 K": [0.51, 0.51, 0.51, null]}, "highest_power_factor_over_relaxation_time_1e10_W_per_m_K2_s": {"300 K": 6.4, "600 K": 18, "900 K": 32}, "doping_at_that_power_factor_per_cm3": {"300 K": 3e+19, "600 K": 9e+19, "900 K": 2e+20}, "seebeck_coefficient_at_that_power_factor_microvolt_per_K": {"300 K": -135, "600 K": -134, "900 K": -133}, "gap_of_these_bands_eV": 1.23}, "structure": {"cell": {"a": 5.453}, "sites": [["Cd", "4a", 0, 0, 0], ["S", "4b", 0.5, 0.5, 0.5]], "relaxed_in": "r²SCAN", "starting_structure": "a calculated one from the Materials Project"}, "ground_state": {"method": "r²SCAN", "program": "dft", "energy_above_hull_meV_per_atom": 80, "magnetic_order": "none"}, "notes_on_the_results": {"notes": ["The bands are r²SCAN's, corrected by a fit to HSE06's own levels at 64 k-points. Near the edges the fit misses a point that is left out of it by about 2 meV, on average.", "The bands have a gap of 1.23 eV, against a gap of 0.74 eV in r²SCAN with spin–orbit coupling.", "Within 0.3 eV of their bottom, the conduction bands have minima at X (3 valleys). Valleys with a barrier of under 15 meV between them count as one.", "The undoped crystal's own electrons and holes change the coefficient by 10 μV/K or more up to 10¹⁸ per cm³ at 900 K, and the second set's often at heavier doping and lower temperature too. Those values hang on the gap, and on giving electrons and holes the same relaxation time.", "The undoped values hang on the gap, and the coefficient above all on the assumption that electrons and holes have the same relaxation time. At 300 and 600 K the gap is too wide for the sums to give them.", "A null Seebeck coefficient at one doping is where the Fermi level would lie over 0.5 eV beyond the gap, which wasn't calculated.", "The remaining notes are on the crystal's structure and ground state.", "The crystal lies 80 meV per atom above another structure of this formula, a measured one (COD 1011054) in space group P6_3mc.", "At its size, the gap in r²SCAN is typically 20 to 40% too narrow, by our tests, and can be under half the real one."]}, "run_times": {"this_property": ["r²SCAN+SOC single point with band energies, 6 runs (2 atoms, 432 k-points): from 4 s (bands at 16 k-points) to 14 s (bands at 254 k-points) on 4 vCPUs (AMD EPYC), summing to 44 s.", "Gaussian-process model of a hybrid's correction to the bands, 3 runs: 1 to 2 s each on 4 vCPUs (AMD EPYC), summing to 4 s.", "HSE06+SOC single point with band energies, 2 runs (2 atoms, 6×6×6 k-mesh, light settings): 21 s (bands at 20 k-points) and 22 s (bands at 28 k-points) on 16 vCPUs (AMD EPYC).", "BoltzTraP2, band interpolation and Boltzmann transport (2 atoms, 4 bands, 484 irreducible k-points): 45 s on 4 vCPUs (AMD EPYC).", "BoltzTraP2, band interpolation and search for valleys (2 atoms, 4 bands, 484 irreducible k-points): 41 s on 4 vCPUs (AMD EPYC).", "Together these used 20 vCPU-minutes."]}}